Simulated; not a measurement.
{"formula": "MgTiCo2", "space_group": "Fm-3m", "property": "optical response and colour of a metal", "method": {"name": "r²SCAN", "program": "dft", "known_error": "In our tests on 21 metals, its reflectance near 633 nm missed the measured one by 4 percentage points in the median, but by 19 to 28 in copper, TiN and AuAl₂, and in an earlier test by 38 in VN."}, "notes": ["The spectrum is that of independent particles, without local fields or spin–orbit coupling. The free electrons' damping isn't calculated, but taken as 0.1 eV. The transitions between bands are smeared by 0.1 eV, and their lifetimes, which would smooth peaks and dips, are left out.", "A reflectance is a flat surface's at normal incidence, and the colour is that of its mirror reflection in daylight. They and ε are means over polarisations. The film is free-standing and has that mean ε, and the sunlight is AM1.5G. The sphere is far smaller than the wavelength, and a value for a range is a mean over photon energy.", "These are the figures of the magnetic order that is given, and can change much with that order. The plasma energy and colour can be far off if the moments are false. Its magnetic order, with its orbitals, has less symmetry than the structure, and so adds to any difference between polarisations. Domains, or warmth, would average that part out.", "The lowest plasmon is taken as the first energy at which ε₁ rises through zero with an ε₂ under 2, or under 5 if that zero is sharp. The strongest peak of energy loss can lie far higher. Over 8 eV ε₁ often grazes zero, so the plasmon can be many eV wide, and another zero could have counted. Its energy hasn't been tested against measurement.", "The remaining notes are on the crystal's structure and ground state.", "r²SCAN puts the magnetic metals Cr, Fe and Co too low in energy beside many of their compounds, so one that has been made can seem unstable, most of all where that element is among its competing phases.", "r²SCAN can give a metal moments that are too large, or that the real one lacks, and can choose the wrong order."], "caution": "The crystal's structure or ground state is in some doubt; see the notes after the results.", "structure": {"cell": {"a": 5.955}, "sites": [["Mg", "4a", 0, 0, 0], ["Ti", "4b", 0.5, 0.5, 0.5], ["Co", "8c", 0.25, 0.25, 0.25]], "relaxed_in": "r²SCAN", "starting_structure": "a calculated one from the Alexandria database"}, "values": {"unscreened_plasma_energy_of_free_electrons_eV": 3.19, "polarisation_of_plasmon_and_onset": "in the direction in which the crystal conducts best", "lowest_plasmon_eV": 15.2, "interband_onset_eV": null, "reflectance_percent": {"450 nm": 55, "550 nm": 52, "633 nm": 51, "650 nm": 52}, "permittivity_at_633_nm": {"ε1": 7.4, "ε2": 22}, "interband_ε2": {"0.5 eV": 54, "0.75 eV": 34, "1 eV": 32, "1.25 eV": 27, "1.5 eV": 26, "2 eV": 22, "3 eV": 21, "5 eV": 5.9}, "colour_CIELAB": {"L*": 78, "a*": 0, "b*": -3, "C*": 3}, "sunlight_absorbed_by_an_opaque_piece_percent": 44, "daylight_through_a_10_nm_film_percent": 19, "width_of_hyperbolic_range_eV": null, "absorption_of_a_small_sphere_in_water_um2_per_um3": {"400 to 700 nm": 10, "700 to 1350 nm": 4.9}, "mean_interband_ε2_from_800_to_2500_nm": 33}, "ground_state": {"method": "r²SCAN", "program": "dft", "energy_above_hull_meV_per_atom": 86, "magnetic_order": "antiferromagnetic"}, "notes_on_the_results": {"notes": ["The free electrons' plasma energy is 3.19 eV (3.6 along a, 3.6 along b and 2.3 along c). The plasmon is given for light polarised in the direction in which the crystal conducts best. That polarisation's ε₁ first rises through zero at 1.36 eV, but with an ε₂ of 19 that is too damped to count as a plasmon. The lowest zero that is sharp, or has little loss, is the plasmon at 15.20 eV.", "Up to 8 eV, the mean ε₂ of the transitions between bands has a local peak of 55 at 0.5 eV. For light polarised in the direction in which the crystal conducts best, the ε₂ of the transitions between bands is already over 1 at 0.3 eV, the lowest energy that is looked at, so no onset is given. A clear window, in which it stays under 1 just above the plasmon, is looked for only where the plasmon lies under 5 eV.", "At 633 nm, depending on the polarisation, the reflectance runs from 50 to 54%, a contrast of 5 points by the unrounded values.", "The absorption of a small sphere of it in water has no strong, clear peak between 0.5 and 5 eV, but rises to 89 μm² per μm³ by 5 eV. The sphere's plasmon needs ε₁ near −3.5 and a small ε₂.", "From 0.32 eV to 1.35 eV, ε₁ is negative for one polarisation and positive for another, and that is the widest of several such stretches. But to count as hyperbolic it has to be larger in size than ε₂ in both, and no such range is 0.05 eV wide. Within that stretch it comes nearest at 0.64 eV, where ε is −17 + 57i along a and 29 + 21i along c.", "The order of its spins splits polarisations that the structure makes alike, so its contrast between polarisations and any hyperbolic range may owe something to that order, and aren't given as values.", "The remaining notes are on the crystal's structure and ground state.", "Another structure of this formula, one from Alexandria in space group P4/mmm, lies 51 meV per atom below the crystal.", "In its magnetic order, a distortion strains the crystal by up to 1.6%, which is averaged out in the structure that is given."]}, "run_times": {"this_property": ["r²SCAN single point with independent-particle optics (8 atoms, 768 k-points, 384-point k-mesh for the optics, 122 bands, k·p interpolation between the k-points, spin-polarised): 3.5 min on 4 vCPUs (Intel Xeon)."]}}